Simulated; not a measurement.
{"step": "Si–O + H₂O → Si–OH + H–O", "site": "one of the stack's own Si–O bonds", "place": "0.2 Å into the amorphous SiO₂ from interface 1, the Si face, (0001), of 4H-SiC under SiO₂", "stack": "SiO₂ on the polar faces of 4H-SiC (model 3)", "series": ["the reactions of one bond (at Si168–O253, one of the stack's own Si–O bonds) in a stack of SiO₂ on the polar faces of 4H-SiC (model 3), by the reagent"], "model": "The clean cell has 280 atoms and is 11.1 × 11.1 Å in the plane. It repeats 15 Å of 4H-SiC and 12 Å of amorphous SiO₂, with no vacuum. In the plane the 4H-SiC has r²SCAN's lattice constant (a = 3.078 Å). The film is one small, fully bonded network of about 2.2 g/cm³, which stands in for the glass. Interface 1 has 11 Si–O bonds to the film, with one C adatom on a hollow between three Si (the H3 site). Interface 2 has six C–Si and three C–O bonds to the film. The cell is one of 48 networks that were annealed by switching bonds under a model of springs, with eight H atoms on chosen sorts of site. The learned potential PET-MAD relaxed the lowest, and r²SCAN chose among eight for a low energy, a clean gap, a small field in the channel and a usual density. The cell was aged until 47 anneals and pushes with PET-MAD proposed nothing that r²SCAN put 0.01 eV lower. r²SCAN then relaxed its atoms and its period. A real interface has many local structures, and this is only one.", "method": "Plane-wave PAW DFT in our DFT code, with waves that fade out about a cutoff of 510 eV and end at 561, the one k-point (¼, ¼, ¼) and 0.01 eV of Gaussian smearing. A model of springs sketched routes for this step, with its possible partners and the sides from which they meet. A learned potential followed those, and proposed 3 routes. The meta-GGA r²SCAN took a single point at each one's top, and relaxed the ends of each, with all atoms free in a fixed lattice. It ran a climbing-image nudged elastic band of five inner images on 2 of them, and the one with about the lowest top is given, with a preference for the named bonds and for low ends. The screened hybrid HSE06 then relaxed that route's ends and band again. The values in the double range-separated hybrid HISS are single points on HSE06's structures. The values in r²SCAN+rVV10 and the GGA RPBE are single points on r²SCAN's structures. The periodic images of each stage's fitted dipole are removed by this study's own model of layered dielectrics. Every functional's start, top and end were solved with a search for lower electronic states. This is one step at one site of one model, and another mechanism can be lower. The energies have no vibrations, tunnelling or temperature.", "known_errors": "Against 10 measured activation energies of H₂'s reaction with dangling bonds and of the H's loss, with zero-point terms, HSE06 was 0.35 eV off on average (16% of their size). That missed our marks, but beat predicting no change between like cases. The others' mean misses were: HISS 0.36 eV (17%), r²SCAN 0.39 eV (18%). At the Si and Ge of a channel, its barriers counted from H₂ in the gas were on average 0.33 eV too low (21%), and its energies to free an H atom 0.48 eV too high (18%). Some of the measured barriers count from H₂ dissolved in the oxide, which could move that first error by 0.1 eV (6%) either way. Those are all in Si, SiGe, SiC or SiO₂, and no other material's, passivant's or step's energy was checked. In 162 cases drawn at random, a wider search from another seed found a top over 0.1 eV lower in r²SCAN for 11, by up to 1.05 eV (65% of its barrier). In 124 cases, VASP's r²SCAN barrier on the same structures differed by 0.01 eV on average (0.9%).", "notes": ["In HSE06 the program warned that an end may lie above its minimum, which would make the barrier from it too low.", "HSE06's band came to another top than r²SCAN's, with an atom over 0.7 Å away. So their barriers differ by the route as well as by the functional, and the top's vibrations aren't those of HSE06's.", "An H lies between its bonds at only one of HSE06's and r²SCAN's tops. So r²SCAN's zero-point terms may not suit the hybrids' barriers, and neither the hybrids' rates nor an isotope ratio is given."], "conventions": "The reaction energy is the end's less the start's. Each is this route's own local minimum, with the reactants or the products side by side, and their lowest form can lie well under it. Atoms keep their numbers in the clean stack, but for added ones and the site's own H, which follow those, and z runs across the layers. Each near atom is given in one periodic image, so a bond may cross the cell's edge. An IAO charge is an atom's charge in our DFT code's intrinsic atomic orbitals.", "bonds_in_HSE06": {"broken": ["Si168–O253", "O281–H283"], "formed": ["Si168–O281", "O253–H283"]}, "barrier_eV": {"HSE06": 1.52, "HISS": 1.65, "r²SCAN": 1.89, "r²SCAN+rVV10": 1.89, "RPBE": 1.77}, "reverse_barrier_eV": {"HSE06": 1.75, "HISS": 1.88, "r²SCAN": 2.09, "r²SCAN+rVV10": 2.05, "RPBE": 2.11}, "reaction_energy_eV": {"HSE06": -0.23, "HISS": -0.23, "r²SCAN": -0.2, "r²SCAN+rVV10": -0.17, "RPBE": -0.34}, "eV over the neutral site alone and H₂O in the gas": {"start": {"HSE06": 0.0, "HISS": -0.07, "r²SCAN": -0.28, "r²SCAN+rVV10": -0.52, "RPBE": 0.43}, "top": {"HSE06": 1.52, "HISS": 1.58, "r²SCAN": 1.61, "r²SCAN+rVV10": 1.37, "RPBE": 2.2}, "end": {"HSE06": -0.23, "HISS": -0.3, "r²SCAN": -0.48, "r²SCAN+rVV10": -0.68, "RPBE": 0.1}}, "agreement_of_the_functionals": {"all_give_the_reaction_energy_one_sign": true}, "paths": {"HSE06": {"distance_along_it_angstrom": [0.0, 2.61, 4.39, 6.78, 8.56, 10.42, 11.91], "uncorrected_energy_eV": [0.0, 0.09, 0.0, 1.53, 0.75, 0.07, -0.23], "lengths_angstrom": {"Si168–O253": [1.69, 1.71, 1.75, 2.3, 3.23, 4.06, 3.85], "Si168–O281": [4.66, 3.45, 2.99, 1.91, 1.66, 1.62, 1.61], "O253–H283": [3.74, 2.82, 1.63, 0.96, 0.97, 0.96, 0.96], "O281–H283": [0.96, 0.98, 1.0, 1.92, 1.66, 2.04, 3.13]}}, "r²SCAN": {"distance_along_it_angstrom": [0.0, 1.92, 3.8, 5.65, 7.85, 9.09, 10.53], "uncorrected_energy_eV": [0.0, 0.08, 0.52, 1.89, 0.42, 0.09, -0.2], "lengths_angstrom": {"Si168–O253": [1.69, 1.71, 1.72, 2.05, 3.62, 4.07, 3.86], "Si168–O281": [4.69, 3.73, 2.98, 1.94, 1.64, 1.62, 1.61], "O253–H283": [3.75, 3.11, 2.27, 1.21, 0.97, 0.96, 0.96], "O281–H283": [0.96, 0.97, 0.97, 1.17, 1.65, 2.11, 3.12]}}}, "hydrogen's_vibrations_in_r²SCAN": {"moving_atoms_with_all_others_held": ["H283"], "harmonic_modes_per_cm": {"start": [495, 1118, 3670], "top": ["483i", 1350, 1746], "end": [464, 803, 3700]}, "zero_point_energy_to_add_eV": {"barrier": {"H": -0.136, "D": -0.096}, "reverse_barrier": {"H": -0.116, "D": -0.082}, "reaction_energy": {"H": -0.02, "D": -0.014}}}, "rates": {"about": "Estimates as (kT/h) exp(−barrier/kT), with any zero-point term above, and with no entropy or tunnelling. They are for atoms that already lie as at that end, so the supply of a reactant isn't in them. A barrier under 0.15 eV has none, nor has a path with no top between its ends, or an end that is held or that lies over a dip. The isotope ratio is from the harmonic partition functions of the modes above. An error of 0.1 eV is a factor of 18 at 125 °C, and of 6 at 400 °C.", "forward at 125 °C": {"log10_per_second": {"r²SCAN": -9.3, "r²SCAN+rVV10": -9.3, "RPBE": -7.8}}, "forward at 400 °C": {"log10_per_second": {"r²SCAN": 0.0, "r²SCAN+rVV10": 0.0, "RPBE": 0.9}}, "reverse at 125 °C": {"log10_per_second": {"r²SCAN": -12.1, "r²SCAN+rVV10": -11.6, "RPBE": -12.3}}, "reverse at 400 °C": {"log10_per_second": {"r²SCAN": -1.6, "r²SCAN+rVV10": -1.3, "RPBE": -1.8}}}, "electrons_in_HSE06": {"gap of 4H-SiC, eV": 3.13, "start": {"iao_charges": {"O281": -0.78, "H282": 0.39, "H283": 0.39, "Si168": 1.26, "O253": -0.9}}, "top": {"iao_charges": {"O281": -0.76, "H282": 0.36, "H283": 0.42, "Si168": 1.22, "O253": -0.81}}, "end": {"iao_charges": {"O281": -0.86, "H282": 0.39, "H283": 0.41, "Si168": 1.27, "O253": -0.81}}}, "ends_in_HSE06": {"start": [{"atom": "O281", "bonds_angstrom": {"H282": 0.957, "H283": 0.96}, "bond_angles_degrees": [105.4]}, {"atom": "H282", "bonds_angstrom": {"O281": 0.957}}, {"atom": "H283", "bonds_angstrom": {"O281": 0.96}}, {"atom": "Si168", "bonds_angstrom": {"O253": 1.689, "C152": 1.88, "C154": 1.9, "C155": 1.921}, "bond_angles_degrees": [99.6, 105.6, 106.9, 110.3, 114.5, 120.1]}, {"atom": "O253", "bonds_angstrom": {"Si194": 1.658, "Si168": 1.689}, "bond_angles_degrees": [135.5]}], "end": [{"atom": "O281", "bonds_angstrom": {"H282": 0.975, "Si168": 1.608}, "bond_angles_degrees": [131.4]}, {"atom": "H282", "bonds_angstrom": {"O281": 0.975}}, {"atom": "H283", "bonds_angstrom": {"O253": 0.958}}, {"atom": "Si168", "bonds_angstrom": {"O281": 1.608, "C155": 1.872, "C154": 1.889, "C152": 1.9}, "bond_angles_degrees": [99.8, 108.9, 111.3, 111.8, 112.2, 112.2]}, {"atom": "O253", "bonds_angstrom": {"H283": 0.958, "Si194": 1.645}, "bond_angles_degrees": [118.5]}]}, "near_atoms_in_HSE06_angstrom": {"start": {"H283": [2.33, -1.85, 0.06], "O253": [-0.63, 0.25, -0.85], "O281": [2.4, -1.31, 0.85], "H282": [1.51, -1.23, 1.19], "Si194": [-1.67, -0.73, -0.01], "Si168": [-0.29, 0.53, -2.48], "O265": [-0.95, -1.92, 0.8], "O223": [0.73, -2.59, -0.99], "O269": [0.52, 2.5, 0.97], "O231": [-2.06, 2.48, 0.99], "O248": [-2.68, 0.05, 0.99], "Si198": [-0.31, -3.24, 0.07], "O261": [-2.58, -1.52, -1.07], "Si217": [-0.8, 3.38, 0.72], "C154": [1.12, -0.6, -3.06], "O225": [1.79, -0.14, 3.19], "O257": [2.87, 1.53, 1.33], "C152": [-1.97, 0.14, -3.22], "O254": [2.2, 2.56, -1.03], "C155": [0.19, 2.3, -3.07], "O264": [-0.9, 3.82, -0.83], "Si190": [3.08, 0.73, 2.72], "O243": [0.44, -3.94, 1.3], "O238": [0.42, -2.42, 3.53], "Si173": [1.96, 2.76, -2.64], "Si171": [-1.02, 3.62, -2.47], "Si216": [1.18, -1.19, 4.28], "H182": [4.47, 0.33, -0.34], "O278": [3.77, -2.82, -1.13], "O275": [4.4, -0.18, 2.58], "Si139": [1.08, -0.61, -5.04], "O277": [5.24, -2.17, 0.95], "Si195": [4.9, -1.71, 2.45], "Si203": [4.87, -3.35, -0.06]}, "top, those over 0.1 Å from the start": {"H283": [0.0, 0.0, 0.0], "O253": [-0.86, 0.05, -0.43], "O281": [1.4, 0.39, -1.26], "H282": [1.64, 1.17, -0.76], "Si194": [-2.01, -0.99, 0.22], "Si168": [-0.03, 0.5, -2.52], "O265": [-1.26, -2.2, 0.94], "O223": [0.57, -2.47, -0.97], "O231": [-1.94, 2.18, 1.13], "O248": [-3.04, -0.12, 1.11], "O261": [-2.73, -1.63, -1.04], "Si217": [-0.84, 3.26, 0.76], "C154": [1.11, -0.74, -3.27], "O225": [1.82, -0.17, 3.05], "C152": [-1.87, 0.12, -3.1], "O254": [2.25, 2.79, -0.98], "O264": [-1.01, 3.68, -0.8], "O275": [4.39, -0.16, 2.48], "Si139": [1.07, -0.68, -5.12]}, "end, those over 0.1 Å from the start": {"H283": [0.01, -0.91, 1.52], "O253": [-0.67, -0.4, 1.09], "O281": [-0.17, 0.93, -0.99], "H282": [-0.2, 0.32, -0.23], "Si194": [-2.04, -1.17, 0.6], "Si168": [-0.18, 0.66, -2.58], "O265": [-1.73, -2.7, 1.0], "O223": [0.4, -2.49, -0.85], "O269": [0.55, 2.6, 1.06], "O231": [-1.96, 2.07, 1.01], "O248": [-3.24, -0.21, 1.1], "Si198": [-0.55, -3.44, 0.11], "O261": [-2.26, -1.31, -0.99], "Si217": [-0.88, 3.21, 0.7], "O225": [1.76, -0.27, 3.05], "O257": [2.82, 1.46, 1.25], "C155": [0.24, 2.38, -3.2], "O264": [-1.0, 3.7, -0.84], "O275": [4.34, -0.22, 2.48]}}, "other_routes_in_r²SCAN": ["Its top lies 0.48 eV under the given one's, and in it Si170–O281 also breaks."], "run_times": ["r²SCAN relaxation in our DFT code (280 atoms): 40 s on 16 vCPUs (AMD EPYC).", "r²SCAN single point with a search for lower states in our DFT code, 4 runs (280 to 283 atoms): 90 to 291 s each on 16 vCPUs (AMD EPYC, Intel Xeon).", "sketches of the reaction's routes from a model of springs: 4 s on 2 vCPUs (AMD EPYC).", "searches for saddles and their ends with a learned potential, and not DFT (283 atoms): 19 s on one shared H100.", "r²SCAN single point in our DFT code, 3 runs (283 atoms): 45 to 53 s each on 16 vCPUs (AMD EPYC, Intel Xeon).", "r²SCAN relaxation of a reaction's end in our DFT code, 6 runs (283 atoms): 87 to 261 s each on 16 vCPUs (AMD EPYC, AMD EPYC 9755, Intel Xeon).", "r²SCAN elastic band in our DFT code, 2 runs (283 atoms): 875 to 1,089 s each on 16 vCPUs (AMD EPYC).", "HSE06 relaxation in our DFT code (280 atoms): 263 s on 16 vCPUs (AMD EPYC).", "HSE06 single point with a search for lower states in our DFT code (280 atoms): 31 s on one H200.", "HSE06 relaxation of a reaction's end in our DFT code, 2 runs (283 atoms): 240 to 287 s each on 16 vCPUs (AMD EPYC, Intel Xeon).", "HSE06 elastic band in our DFT code (283 atoms): 2,441 s on 32 vCPUs (AMD EPYC).", "HSE06 single point with a search for lower states in our DFT code, 3 runs (283 atoms): 515 to 525 s each on 32 vCPUs (AMD EPYC, Intel Xeon).", "HISS single point with a search for lower states in our DFT code, 3 runs (283 atoms): 582 to 1,377 s each on 32 vCPUs (AMD EPYC, Intel Xeon).", "HISS single point with a search for lower states in our DFT code (280 atoms): 70 s on one H200.", "RPBE single point with a search for lower states in our DFT code, 4 runs (280 to 283 atoms): 58 to 112 s each on 16 vCPUs (AMD EPYC, Intel Xeon).", "r²SCAN+rVV10 single point with a search for lower states in our DFT code, 4 runs (280 to 283 atoms): 86 to 372 s each on 16 vCPUs (AMD EPYC, Intel Xeon).", "r²SCAN displacements of hydrogen in our DFT code, 3 runs (283 atoms): 109 to 360 s each on 16 vCPUs (AMD EPYC, Intel Xeon)."]}